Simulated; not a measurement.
{"formula": "Y4Ru3Cu", "space_group": "P4/mmm", "property": "orbital make-up of the electronic states", "method": {"name": "r²SCAN, with Löwdin's projections of the states", "program": "our DFT code", "known_error": "In our tests on 61 crystals, our DFT code and VASP agreed within 0.05 eV on a centre and 1 point on a share nine times in ten, but another choice of orbitals often changes a share by 10 to 60% of itself, and typically moves a centre by 0.1 eV, or by 0.3 for an early metal's d and 0.7 for a metal's p."}, "notes": ["Our DFT code projects the states on free atoms' orbitals, made orthogonal by Löwdin's method, and our own script averages over energy, so counts and shares are approximate.", "A shell's centre is the mean energy of the middle 80% of its filled states, over all its element's atoms, and its marks are the means around their 10% and 90% points. Its count includes its share of the bonds, so a formally empty shell has one too.", "Energies are from the Fermi level, and states are counted down to −12 eV, or −17 for Y 4d. A shell may have gaps between its marks, so its centre is a mean and needn't be a level. Weight in a distant band can pull a mark far out, and the centre too.", "Densities of states are of both spins, and are converged to about 5%, except beside narrow peaks and in dips. Those at the Fermi level are averaged over about 0.1 eV, so beside a steep edge they take in its tail.", "The rest of the states lies in shells that aren't named, such as most elements' outer s, or in no orbital, as between the atoms. Most metals' empty p shells aren't projected on, so their neighbours' counts and shares take in part of that weight.", "The d shell of Y is wide enough to take in part of the neighbours' states, so its weight in the filled states and at the Fermi level can be too high."], "values": {"filled_shells": {"Y 4d": {"electrons_per_atom": 2.1, "centre_eV": -1.89, "lower_mark_eV": -3.3, "upper_mark_eV": -0.5}, "Ru 4d": {"electrons_per_atom": 7.5, "centre_eV": -1.52, "lower_mark_eV": -2.7, "upper_mark_eV": -0.7}, "Cu 3d": {"electrons_per_atom": 9.7, "centre_eV": -3.08, "lower_mark_eV": -3.3, "upper_mark_eV": -2.3}}, "states_at_the_fermi_level_per_eV_per_atom": 0.42, "mean_states_per_eV_per_atom_in_ranges_from_the_fermi_level": {"−1.5 to 0 eV": 1.5, "−0.3 to 0 eV": 0.49, "0 to 0.3 eV": 0.31, "0 to 1.5 eV": 0.47}, "shares_at_the_fermi_level_percent": {"Y 4d": 41, "Ru 4d": 32, "Cu 3d": 2, "the rest": 25}, "states_at_the_fermi_level_per_eV_per_atom_of_its_element": {"Y 4d": 0.35, "Ru 4d": 0.36, "Cu 3d": 0.057}}, "structure": {"cell": {"a": 4.821, "c": 6.806}, "sites": [["Y", "4i", 0, 0.5, 0.2454], ["Ru", "1a", 0, 0, 0], ["Ru", "1b", 0, 0, 0.5], ["Ru", "1c", 0.5, 0.5, 0], ["Cu", "1d", 0.5, 0.5, 0.5]], "relaxed_in": "r²SCAN", "starting_structure": "a calculated one from the Alexandria database"}, "ground_state": {"method": "r²SCAN", "program": "our DFT code", "energy_above_hull_meV_per_atom": 0, "magnetic_order": "none"}, "repeats": [{"of": "the analysis of the shells", "report": ["Our own script projected VASP's r²SCAN states of our DFT code's structure on free atoms' orbitals, made orthogonal by Löwdin's method, so counts and shares are approximate.", "Filled states per atom, of the shells that this analysis covers, with their centre, and in brackets their mean energies around the 10% and the 90% mark: Y 4d, 2.0 electrons at −1.88 eV (−3.35 to −0.50); Ru 4d, 7.5 electrons at −1.51 eV (−2.66 to −0.68); Cu 3d, 9.7 electrons at −3.09 eV (−3.34 to −2.32).", "Energies are from the Fermi level, and states are counted down to −12 eV, or −17 for Y 4d. A shell may have gaps between its marks, and a little weight in a distant band can pull either one far out. The d shell of Y is wide enough to take in part of its neighbours' states, so its count can be too high."]}, {"of": "the analysis of the Fermi level", "report": ["Our own script projected VASP's r²SCAN states of our DFT code's structure on free atoms' orbitals, made orthogonal by Löwdin's method, so counts and shares are approximate.", "States at the Fermi level, per eV and per atom of each element: Y 4d 0.349, Ru 4d 0.358 and Cu 3d 0.057. So the states there are 41% Y 4d, 32% Ru 4d, 2% Cu 3d and 26% in other orbitals. The d shell of Y is wide enough to take in part of its neighbours' states, so its share can be too high.", "All the states, of both spins, per eV and atom: 0.425 at the Fermi level. Below it they average 0.486 over 0.3 eV and 1.509 over 1.5 eV, and above it 0.312 and 0.470.", "Within 1.5 eV of the Fermi level, and averaged over about 0.1 eV, that density is highest (3.08) at −1.40 eV, and stays above half of that from −1.63 to −0.68 eV, which reaches beyond those 1.5 eV. It is lowest (0.28) at +0.20 eV."]}], "notes_on_the_results": {"notes": ["Within 1.5 eV of the Fermi level the density of states, per eV and atom and averaged over about 0.1 eV, is highest (3.07) at −1.40 eV. It stays above half of that from −1.63 to −0.68 eV, which reaches beyond those 1.5 eV. Within 1.5 eV of the Fermi level it is lowest (0.28) at +0.20 eV."]}, "run_times": {"this_property": ["Our DFT code, r²SCAN single point with density of states (8 atoms, 320 k-points, 1,960-point k-mesh for the density of states): 19 s on 16 vCPUs (AMD EPYC)."]}}